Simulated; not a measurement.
{"formula": "MoZn5", "space_group": "Cmmm", "property": "plasma frequency and Fermi velocity", "method": {"name": "r²SCAN", "program": "The DFT code and BoltzTraP2 26.3.1", "known_error": "In our tests on 28 metals, its plasma frequencies missed the measured ones by 13% in the median and were mostly too high, most of all in the magnets Fe and FeSn, at 1.7 and 2.6 times the measured."}, "notes": ["BoltzTraP2 interpolated the bands from 1017 irreducible k-points. The sums over the Fermi surface are at 300 K, without spin–orbit coupling. The plasma frequency is Drude's, unscreened. All electrons are taken to have one mean free path λ, which isn't calculated. Correlations that make electrons heavier are left out."], "structure": {"cell": {"a": 3.791, "b": 11.47, "c": 3.876}, "sites": [["Mo", "2a", 0, 0, 0], ["Zn", "2c", 0.5, 0, 0.5], ["Zn", "4i", 0, 0.3279, 0], ["Zn", "4j", 0, 0.1649, 0.5]], "relaxed_in": "r²SCAN", "starting_structure": "a calculated one from the Alexandria database"}, "values": {"plasma_frequency_eV": 4.08, "rms_fermi_velocity_1e5_m_per_s": 4.98, "resistivity_times_mean_free_path_1e-16_ohm_m2": 17.2, "lowest_plasma_frequency_eV": 3.46, "highest_plasma_frequency_eV": 4.75, "resistivity_times_mean_free_path_along_best_axis_1e-16_ohm_m2": 12.1, "resistivity_times_mean_free_path_along_worst_axis_1e-16_ohm_m2": 22.1}, "ground_state": {"method": "r²SCAN", "program": "dft", "energy_above_hull_meV_per_atom": 54, "magnetic_order": "none"}, "notes_on_the_results": {"notes": ["The plasma frequency is 4.75 eV along c, 3.92 along a and 3.46 along b, with a root mean square of 4.08. On their own k-mesh, these sums have 0.36 states per eV and atom at the Fermi level.", "The resistivity times λ is 12.1 × 10⁻¹⁶ Ω m² along c, 21.5 along a and 22.1 along b, with a harmonic mean of 17.2."]}, "run_times": {"this_property": ["r²SCAN single point with band energies, 3 runs (6 atoms, 540 k-points): from 10 s (bands at 156 k-points) to 19 s (bands at 320 k-points) on 4 vCPUs (AMD EPYC), summing to 48 s.", "r²SCAN single point with band energies, 2 runs (6 atoms, 540 k-points): 6 s (bands at 375 k-points) and 9 s (bands at 1,017 k-points) on 16 vCPUs (AMD EPYC).", "BoltzTraP2, band interpolation and Boltzmann transport, 3 runs (6 atoms, 3 bands): from 11 s (375 irreducible k-points) to 12 s (1,017 irreducible k-points) on 4 vCPUs (AMD EPYC), summing to 35 s.", "Together these used 9.5 vCPU-minutes."]}}